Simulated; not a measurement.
{"property": "binding energies and charge levels of a defect pair", "host": "3C-SiC", "formula": "SiC", "space_group": "F-43m", "defect": "C on a site of Si next to C on a site of Si", "symbol": "C_Si–C_Si", "method": "The defects' values and the gaps are calculated by DFT, and not measured. The main ones are the hybrid HSE06's, with r²SCAN's beside them where those were obtained. The program is the DFT code, a plane-wave PAW code, at 420 eV, with one mean-value k-point in each supercell. In every functional the cell is held at r²SCAN's lattice, and the host's sites and the distances between them are r²SCAN's. At each charge r²SCAN relaxed many starts in the small cell (sites, bonds made or broken, spins and random moves), and the best of those in the main cell. HSE06 then relaxed the best few at the charges that might be stable, with further starts where a carrier might settle on one atom. In the main cell the lowest states' energies add r²SCAN's change from that k-point to a 2×2×2 mesh. Charged cells have Kumagai and Oba's correction (Phys. Rev. B 89, 195205), by our own code, with the static permittivity. Band edges are the perfect crystal's in the same functional, a hybrid's from a coarse mesh plus r²SCAN's change to a fine one, and they aren't shifted to the measured gap. As a check of the size, r²SCAN's lowest structures were relaxed again in the large cell. There is no spin–orbit coupling, dispersion term or vibrational energy. Each run's spin is collinear and fixed. Open shells with no net spin were tried only on dangling bonds in a covalent crystal, or where some moments had turned over by themselves. Holes on separate anions were mostly tried only with parallel spins, so their net spin is undecided.", "known_error": "Against 60 measured levels of pairs, most of them in Si and none a deep one in an oxide, this method's HSE06 missed by 0.09 eV on average and by at most 0.42, so close levels or spins may be in the wrong order, and 14 of the 60 came out metastable or at or beyond a band's edge. Against 18 measured binding energies HSE06 missed by 0.21 eV on average and by at most 0.74, nearly always binding too strongly. Other functionals' values weren't checked against measurements. Levels in wide-gap oxides and nitrides are probably less sure, since they move with the share of exact exchange. The large cell moved about 95% of r²SCAN's levels and bindings by 0.09 eV or less, though it tends to move a layered host's further. Searching 61 defects again, with three times the random moves, found a lower state in HSE06 for 5 of them, by 0.2 to 0.5 eV, and at 7 of 183 stable charges.", "definitions": "The two parts are nearest neighbours of their kinds of site, and an interstitial lies beside its partner or on an atom beside it. A binding energy is the separate parts' energy less the pair's, so it's positive where they attract. At a fixed charge the parts share it in the cheapest way that their counted states allow, which may leave a hole (h⁺) or an electron (e⁻) to the crystal. At a given Fermi level each has its own stable charge, and electrons come and go at that level. A neutral defect is the lowest of its neutral state and its charged ones with their carriers given to the crystal, at the band's edge or self-trapped. Each charge has the lowest sites, shape and spin that were found for it, so a level may join states on unlike sites. Levels are thermodynamic. Stable charges, structures and unlabelled values are HSE06's. A level at or just beyond an edge is of a localised state, and may lie inside the real gap, above all where HSE06's is too narrow. Another functional's values are for the same charges, from its own valence band, and may lie outside its own gap. They're left out where no such state was obtained in it, or its lowest isn't counted. A state isn't counted if a carrier has over 30% of its weight spread on the far half of the atoms, so shallow, hydrogen-like levels are missing, and such a donor or acceptor shows as charged across the gap. Nor is one in which the host breaks down at an extreme charge, by joining its anions with more holes than the parts bring or by further atoms leaving their sites, though most that have a milder charge's shape do count, as do most pairs with v_O at +2. Such states weren't searched in full. A state's energy is its cell's less the perfect cell's, with its electrons exchanged at the valence band's top and no reservoir for its atoms. Its nearest atoms are in Å from its middle. An atom's moment is the spin in its share of the cell, which can be a neighbour's dangling bond's. A small v is a vacancy.", "notes_with_values_in_HSE06_unless_they_name_another_method": [], "band_gap_eV": {"HSE06": 2.23, "r2SCAN": 1.71}, "binding_energies": {"at_fixed_charge": [{"reaction": "C_Si(0) + C_Si(0) + 2 h⁺ → C_Si–C_Si(+2)", "binding_eV": {"HSE06": 0.41}}, {"reaction": "C_Si(0) + C_Si(0) + h⁺ → C_Si–C_Si(+1)", "binding_eV": {"HSE06": 0.19}}, {"reaction": "C_Si(0) + C_Si(0) → C_Si–C_Si(0)", "binding_eV": {"HSE06": -0.06, "r2SCAN": -0.03, "r2SCAN_in_the_large_cell": -0.02}}], "by_fermi_level_in_HSE06": [{"fermi_level": "the valence band's top", "reaction": "C_Si(0) + C_Si(0) → C_Si–C_Si(+2) + 2 e⁻", "binding_eV": {"HSE06": 0.41}}, {"fermi_level": "mid-gap", "reaction": "C_Si(0) + C_Si(0) → C_Si–C_Si(0)", "binding_eV": {"HSE06": -0.06}}, {"fermi_level": "the conduction band's bottom", "reaction": "C_Si(0) + C_Si(0) → C_Si–C_Si(0)", "binding_eV": {"HSE06": -0.06}}], "between_neutral_defects_in_HSE06": {"binding_eV": {"HSE06": -0.06}, "with_their_carriers_in_the_crystal": []}, "further_apart_in_r2SCAN": {"charge": 0, "about": "Some pairings beyond nearest neighbours, on the nearest pair's kinds of site, each relaxed once at its spin, with no search. A negative energy means that it's bound more strongly.", "pairings": [{"sites_apart_Å": 4.36, "energy_above_the_nearest_pair_eV": {"r2SCAN": -0.04}}]}}, "stable_charges_in_HSE06": [2, 1, 0], "charge_transition_levels": [{"transition": "(+2/+1)", "above_valence_band_eV": {"HSE06": 0.22, "r2SCAN": -0.18, "r2SCAN_in_the_large_cell": -0.18}, "below_conduction_band_in_HSE06_eV": 2.01}, {"transition": "(+1/0)", "above_valence_band_eV": {"HSE06": 0.25, "r2SCAN": 0.0, "r2SCAN_in_the_large_cell": -0.02}, "below_conduction_band_in_HSE06_eV": 1.98}], "parts_alone": {"C_Si": {"stable_charges_in_HSE06": [0], "charge_transition_levels": []}}, "states": [{"method": "HSE06, with r²SCAN's change to the finer mesh in its energy", "charge": 2, "stable_for_fermi_levels_eV": [0.0, 0.22], "net_spin_μB": 0, "structure": "One C lies on a 4-fold site of Si, with 4 C at 1.46 to 1.84 Å. One C lies 0.49 Å from a 4-fold site of Si, with 3 C at 1.52 Å. Those two atoms are 3.45 Å apart.", "energy_eV": {"HSE06": 778.057}, "of_which_Kumagai_Oba_correction_eV": 0.369, "nearest_atoms": ["C 0.06 1.22 1.22", "C -0.06 -1.22 -1.22", "C 1.31 0.68 0.68", "C 1.10 -1.91 -1.91", "C -0.74 -1.89 -0.04", "C -0.74 -0.04 -1.89", "C -0.78 0.28 2.20", "C -0.78 2.20 0.28", "C 1.31 2.18 2.18"]}, {"method": "HSE06, with r²SCAN's change to the finer mesh in its energy", "charge": 1, "stable_for_fermi_levels_eV": [0.22, 0.25], "net_spin_μB": 1, "structure": "One C lies on a 4-fold site of Si, with 4 C at 1.57 to 1.67 Å. One C lies 0.46 Å from a 4-fold site of Si, with 3 C at 1.52 to 1.53 Å. Those two atoms are 3.52 Å apart. Its largest moments, in μB, are 0.67 on C.", "energy_eV": {"HSE06": 778.274}, "of_which_Kumagai_Oba_correction_eV": 0.041, "nearest_atoms": ["C 0.14 1.24 1.24", "C -0.14 -1.24 -1.24", "C 1.01 -1.95 -1.95", "C -0.84 -1.94 -0.08", "C -0.84 -0.08 -1.94", "C 1.19 0.42 0.42", "C -0.83 0.25 2.16", "C -0.83 2.17 0.25", "C 1.10 2.21 2.21"], "next_state_found": {"method": "HSE06", "higher_by_eV": {"HSE06": 0.38}, "net_spin_μB": 1, "structure": "One C lies 0.41 Å from a 4-fold site of Si, with 3 C at 1.42 to 1.58 Å. One C lies 0.46 Å from a 4-fold site of Si, with 3 C at 1.53 Å. Those two atoms are 3.09 Å apart. Its largest moments, in μB, are 0.65 on C and 0.15 on C."}}, {"method": "HSE06, with r²SCAN's change to the finer mesh in its energy", "charge": 0, "stable_for_fermi_levels_eV": [0.25, 2.23], "net_spin_μB": 0, "structure": "One C lies on a 4-fold site of Si, with 4 C at 1.65 to 1.73 Å. One C lies on a 4-fold site of Si, with 4 C at 1.65 to 1.73 Å. Those two atoms are 2.96 Å apart.", "energy_eV": {"HSE06": 778.526}, "of_which_Kumagai_Oba_correction_eV": 0, "nearest_atoms": ["C -1.04 0.00 1.04", "C 1.04 0.00 -1.04", "C -2.04 0.94 0.12", "C -0.12 0.94 2.04", "C 2.04 0.94 -0.12", "C 0.12 0.94 -2.04", "C 2.02 -0.99 -2.02", "C -2.02 -0.99 2.02", "C 0.00 -0.91 0.00"]}], "search": {"charges_tried": [-2, -1, 0, 1, 2, 3, 4], "r2SCAN_relaxations_in_the_small_cell": 325, "r2SCAN_relaxations_in_the_main_cell": 29, "HSE06_relaxations": 7}, "host_crystal": {"lattice": "relaxed in r²SCAN", "primitive_cell_Å": ["2.1781 -2.1781 0.0000", "-2.1781 0.0000 -2.1781", "2.1781 2.1781 0.0000"], "atoms_Å": ["Si 0.0000 0.0000 0.0000", "C 1.0891 -1.0891 -1.0891"], "static_permittivity_in_r2SCAN_xx_yy_zz": [9.8, 9.8, 9.8], "supercells": {"small": {"atoms": 90, "nearest_image_Å": 10.2}, "main": {"atoms": 216, "nearest_image_Å": 13.1, "matrix": [[-3, 0, 3], [-3, 0, -3], [-3, -6, -3]], "k_point": [0.23, -0.23, -0.25]}, "large": {"atoms": 512, "nearest_image_Å": 17.4}}}, "run_times": ["search of many r²SCAN relaxations, four at a time, in the small cell, 8 runs (90 atoms): 499 to 1,178 s each on 16 vCPUs (AMD EPYC, Intel Xeon).", "r²SCAN relaxation, in the main cell, 31 runs: 47 to 259 s each on 8 vCPUs (AMD EPYC).", "HSE06 band edges, in the primitive cell (2 atoms): 6 s on 32 vCPUs (AMD EPYC).", "r²SCAN band edges, in the primitive cell, 2 runs (2 atoms): 4 to 17 s each on 32 vCPUs (AMD EPYC).", "HSE06 relaxation, in the main cell, 8 runs: 5 to 17 s each on one H100.", "r²SCAN single point, in the main cell on 2×2×2 k-points, 12 runs: 55 to 138 s each on 16 vCPUs (AMD EPYC).", "r²SCAN single point, in the main cell, 3 runs: 49 to 72 s each on 8 vCPUs (AMD EPYC).", "r²SCAN relaxation, in the large cell, 4 runs: 6 to 9 s each on one H100."]}